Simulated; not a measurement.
{"formula": "BaF2", "space_group": "Pnma", "property": "point defect", "of": {"defect": "interstitial Li"}, "method": {"name": "DD-RSH-CAM supercell at one k-point, with the atoms held where r²SCAN left them after a search in PBEsol, and corrected for its size", "program": "VASP 6.6.1, with our DFT code for the band gap and the permittivities, and pydefect 0.10.1 for the correction"}, "notes": ["Charges from +1 to −1 were calculated, in a supercell of 48 atoms whose images lie 10.4 Å apart. There, at one mean-value k-point, away from Γ, VASP relaxed nine defect structures with PBEsol, and then, with r²SCAN, the best at each charge that the defect held. A relaxation stops, often at its first step in the second functional, once it is predicted to gain under 4 meV more in the first or 8 meV in the second, and that gain is counted. One that runs out of steps may have up to 50 meV left. The size correction (after Kumagai and Oba) uses a static permittivity of 10.1 to 11.3 by axis.", "VASP then ran DD-RSH-CAM on four of the defect's structures and on the perfect cell, with the atoms held. Those are the states that were stable in r²SCAN or might become so, and the hybrid hasn't tested any other charge. The valence-band top is the perfect cell's highest level, moved by r²SCAN's step from its k-point to the true top, and the gap of 12.5 eV is DD-RSH-CAM's by our DFT code. DD-RSH-CAM's share of exact exchange falls from 100% at short range to 41% at long range, which is the inverse of the crystal's electronic permittivity, and is half way between at 0.3 Å.", "A charge more negative than 0 would be unusual for this defect, and isn't counted.", "Only its likeliest places were calculated, so a lower one may have been missed. Only the nearest neighbours are listed, so longer bonds may be left out.", "In our tests on seven alkali halides, DD-RSH-CAM's gap was within 0.45 eV of the measured one in five, and 0.8 and 1.3 eV too wide in the two fluorides. So this gap may be too wide, and levels may lie nearer one edge or both than is given.", "The remaining notes are on the crystal's structure and ground state.", "A real form can lie above another if it is made at high pressure or temperature. DFT can also misrank two forms, as r²SCAN puts rutile above anatase, and hcp Co above bcc.", "The gap of a halide in r²SCAN is typically 25 to 35% too narrow, by our tests."], "caution": "Some of these results are doubtful; see the notes after them.", "values": {"host_band_gap_eV": 12.54, "stable_charges": [1, 0], "further_charges_may_be_stable": true, "transition_levels": [{"charges": "+1/0", "above_valence_band_eV": 11.03, "below_conduction_band_eV": 1.51}]}, "structure": {"cell": {"a": 6.692, "b": 4.042, "c": 7.929}, "sites": [["Ba", "4c", 0.2492, 0.25, 0.1161], ["F", "4c", 0.3578, 0.25, 0.4308], ["F", "4c", 0.4699, 0.25, 0.8305]], "relaxed_in": "r²SCAN", "starting_structure": "a calculated one from the Materials Project"}, "ground_state": {"method": "r²SCAN", "program": "our DFT code", "energy_above_hull_meV_per_atom": 20, "magnetic_order": "none"}, "notes_on_the_results": {"notes": ["As the Fermi level rises through the gap, the defect's charge seems to go from +1 to 0, then −1. (+1/0) lies 11.03 eV above the valence-band top and 1.51 eV below the conduction-band bottom. (0/−1) isn't settled, and came out 11.45 eV above the valence-band top and 1.10 eV below the conduction-band bottom.", "Counting from the valence-band top, the study from r²SCAN's energies, in HSE06's gap of 9.1 eV, has (+1/0) at 7.89 eV. That puts (+1/0) 1.23 eV below HSE06's conduction-band bottom. That study's energy at a charge of 0 isn't plain r²SCAN's, whose self-interaction tends to spread a carrier. The trapped electron's energy is taken from its orbital, as calculated in the same structure without that carrier. Not all of that study's levels are settled.", "At a charge of +1, it has 4 F at 1.76 to 1.92 Å. At a charge of 0, with one unpaired electron and 57% of the atoms' spin on two Ba, it has 4 F at 1.78 to 1.89 Å. At a charge of −1, it has 4 F at 1.78 to 1.91 Å.", "With self-interaction taken out, the study in r²SCAN traps an electron 1.23 eV from the conduction-band bottom, at a charge of 0. Methods can differ by half an eV or more on such a carrier, even on one structure.", "At a charge of −1 at least one starting structure didn't settle, or rearranged the whole cell, and is left out. At a charge of −1 the defect has more electrons than its kind usually holds. The extra electrons may be trapped on the host's atoms beside it, and no run shows whether they would be lower if trapped far away.", "No starting structure put a second electron into the first one's distortion, so a state with two may lie lower than any here, which would deepen its level or add one.", "The remaining notes are on the crystal's structure and ground state.", "The crystal lies 20 meV per atom above another structure of this formula, a measured one (COD 9009004) in space group Fm-3m."], "on_the_method": {"known_error": "This sort of defect wasn't checked systematically, but donors' levels deeper than 0.1 eV were 0.4 eV from measured ones on average, and anion vacancies' 0.2 eV."}}, "run_times": {"this_property": ["Our DFT code, r²SCAN DFPT permittivity and Born charges with their ground state (12 atoms, 54 k-points, further k-points of its own for the field's response): 8 s on 16 vCPUs (AMD EPYC).", "Our DFT code, RPA@r²SCAN dielectric matrix at one q-point with its ground state (12 atoms, 2 k-points, 895 empty bands, 150 eV screening cutoff): 12 s on 16 vCPUs (AMD EPYC).", "Our DFT code, DD-RSH-CAM single point (12 atoms, 45 k-points): 35 s on 16 vCPUs (AMD EPYC).", "Our DFT code, r²SCAN single point (12 atoms, 54 k-points): 9 s on 4 vCPUs (AMD EPYC).", "Our DFT code, HSE06 single point (12 atoms, 45 k-points): 27 s on 16 vCPUs (AMD EPYC).", "Our DFT code, r²SCAN single point with band energies (12 atoms, 108 k-points, bands at 4 k-points): 12 s on 4 vCPUs (AMD EPYC).", "Our DFT code, r²SCAN DFPT Γ-point phonons, permittivity and Born charges with their ground state (12 atoms, 54 k-points, further k-points of its own for the field's response): 25 s on 16 vCPUs (AMD EPYC).", "pydefect, finite-size charge corrections, 18 runs: 2 to 4 s each on 4 vCPUs (AMD EPYC), summing to 57 s.", "Its runs, timed or not, include those on the perfect crystal, and the semilocal search for the defect's structures."]}}